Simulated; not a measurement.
{"formula": "CsKSiSe2S", "space_group": "C2/m", "property": "band gap", "method": {"name": "HSE06, without phonons or spin–orbit coupling, but for the values that name the coupling", "program": "dft", "known_error": "In our tests on 150 semiconductors to which it gave 1 to 4 eV, HSE06 missed the measured gap by 0.3 eV on average, and was up to about 1 eV too narrow in ionic ones."}, "notes": ["Coordinates of k are in the reciprocal axes of the conventional cell."], "values": {"band_gap_eV": 3.44, "gap_type": "indirect", "valence_top_at": "Γ", "conduction_bottom_at": "zone-boundary point k = (1, 0, −0.5)", "least_direct_gap_eV": 3.48, "least_direct_gap_at": "zone-boundary point k = (1, 0, −0.5)", "band_gap_with_spin_orbit_eV": 3.43}, "structure": {"cell": {"a": 13.846, "b": 7.025, "c": 10.1, "beta": 128.46}, "sites": [["Cs", "4i", 0.209, 0, 0.8227], ["K", "4i", 0.4182, 0, 0.642], ["Si", "4i", 0.1167, 0, 0.1797], ["Se", "4i", 0.1152, 0, 0.3975], ["Se", "4i", 0.3029, 0, 0.2469], ["S", "4g", 0, 0.2305, 0]], "relaxed_in": "r²SCAN+rVV10", "starting_structure": "a calculated one from the Open Quantum Materials Database"}, "ground_state": {"method": "r²SCAN+rVV10", "program": "dft", "energy_above_hull_meV_per_atom": 5, "band_gap_eV": 2.81, "magnetic_order": "none"}, "notes_on_the_results": {"notes": ["The gap with spin–orbit coupling is HSE06's, less the 0.01 eV that the coupling takes from the gap in r²SCAN on this structure."]}, "run_times": {"this_property": ["HSE06 single point with band energies (12 atoms, 36 k-points, bands at 3 k-points): 41 s on 16 vCPUs (Intel Xeon).", "r²SCAN single point, 2 runs (12 atoms): 15 s (36 k-points) and 29 s (108 k-points) on 4 vCPUs (Intel Xeon).", "r²SCAN single point with band energies (12 atoms, 36 k-points, bands at 62 k-points): 16 s on 16 vCPUs (Intel Xeon).", "r²SCAN single point with band energies (12 atoms, 36 k-points, bands at 21 k-points): 24 s on 4 vCPUs (Intel Xeon).", "r²SCAN+SOC single point with band energies (12 atoms, 36 k-points, with a search for the band edges over many further k-points): 22 s on 16 vCPUs (Intel Xeon).", "Together these used 26 vCPU-minutes.", "Of these, the runs added for a study of the band edges with spin–orbit coupling (methods run: r²SCAN, r²SCAN+SOC) used 15 vCPU-minutes.", "A calculation may also rest on runs that weren't added for it."]}}